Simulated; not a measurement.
{"formula": "Ba3Sc4O9", "space_group": "R-3m", "property": "point defect", "of": {"defect": "O vacancy", "site": ["O", "18h", 0.1614, 0.8386, 0.7769]}, "method": {"name": "DD-RSH-CAM supercell at one k-point, with the atoms held where r²SCAN left them after a search in PBEsol, and corrected for its size", "program": "VASP 6.6.1, with our DFT code for the band gap and the permittivities, and pydefect 0.10.1 for the correction", "known_error": "Seven anion vacancies' levels were 0.2 eV from measured ones on average."}, "notes": ["In our tests on nine oxides of Zn, Cd or main-group metals, DD-RSH-CAM's gap was always wider than the measured one, by 0.7 eV on average. So this gap may be too wide, and levels may lie nearer one edge or both than is given.", "The remaining notes are on the crystal's structure and ground state.", "The gap in r²SCAN is typically 20 to 30% too narrow, by our tests."], "caution": "Some of these results are doubtful; see the notes after them.", "values": {"host_band_gap_eV": 6.1, "stable_charges": [2, 1, 0], "further_charges_may_be_stable": true, "transition_levels": [{"charges": "+2/+1", "above_valence_band_eV": 4.08, "below_conduction_band_eV": 2.03}, {"charges": "+1/0", "above_valence_band_eV": 4.68, "below_conduction_band_eV": 1.42}]}, "structure": {"cell": {"a": 5.789, "c": 23.816}, "sites": [["Ba", "3a", 0, 0, 0], ["Ba", "6c", 0, 0, 0.4211], ["Sc", "6c", 0, 0, 0.1577], ["Sc", "6c", 0, 0, 0.2821], ["O", "9e", 0.5, 0, 0], ["O", "18h", 0.1614, 0.8386, 0.7769]], "relaxed_in": "r²SCAN", "starting_structure": "a calculated one, made by putting other elements into a structure from the Materials Project or the Crystallography Open Database and relaxing it with the learned potential PET-OMat"}, "ground_state": {"method": "r²SCAN", "program": "our DFT code", "energy_above_hull_meV_per_atom": 0, "magnetic_order": "none"}, "notes_on_the_results": {"notes": ["Charges from +2 to 0 were calculated, in a supercell of 64 atoms whose images lie 10.4 Å apart. There, at one mean-value k-point, away from Γ, VASP relaxed seven defect structures with PBEsol, and then, with r²SCAN, the best at each charge that the defect held. A relaxation stops, often at its first step in the second functional, once it is predicted to gain under 4 meV more in the first or 8 meV in the second, and that gain is counted. One that runs out of steps may have up to 50 meV left. The size correction (after Kumagai and Oba) uses a static permittivity of 24 to 31 by axis. Of two sites it is on the one that is lowest at a charge of +2, by 0.46 eV in PBEsol. Its other charges were started only there, and on another site its levels may differ.", "VASP then ran DD-RSH-CAM on three of the defect's structures and on the perfect cell, with the atoms held. Those are the states that were stable in r²SCAN or might become so, and the hybrid hasn't tested any other charge. The valence-band top is the perfect cell's highest level, moved by r²SCAN's step from its k-point to the true top, and the gap of 6.1 eV is DD-RSH-CAM's by our DFT code. DD-RSH-CAM's share of exact exchange falls from 100% at short range to 23% at long range, which is the inverse of the crystal's electronic permittivity, and is half way between at 0.3 Å.", "As the Fermi level rises through the gap, the defect's charge goes from +2 to +1, then 0. (+2/+1) lies 4.08 eV above the valence-band top and 2.03 eV below the conduction-band bottom. (+1/0) lies 4.68 eV above the valence-band top and 1.42 eV below the conduction-band bottom. No negative state was found to be stable in the gap.", "Counting from the valence-band top, the study from r²SCAN's energies, in HSE06's gap of 5.0 eV, has (+2/+1) at 3.26 eV; (+1/0) at 3.86 eV. That puts (+2/+1) 1.69 eV and (+1/0) 1.09 eV below HSE06's conduction-band bottom.", "At a charge of +2, its 3 nearest Sc (at first 2.06 to 2.25 Å away) move about 0.2 Å outwards. At a charge of +1, with one unpaired electron and 43% of the atoms' spin on two Sc, its 3 nearest Sc (at first 2.06 to 2.25 Å away) move about 0.1 Å outwards. At a charge of 0, its 3 nearest Sc (at first 2.06 to 2.25 Å away) move about 0.05 Å outwards.", "No run was made at a negative charge, since the search stops where PBEsol shows no level of the defect's own for more electrons, so such a state isn't ruled out."]}, "run_times": {"this_property": ["Our DFT code, r²SCAN DFPT permittivity and Born charges with their ground state (16 atoms, 49 k-points, further k-points of its own for the field's response): 9 s on 16 vCPUs (AMD EPYC).", "Our DFT code, RPA@r²SCAN dielectric matrix at one q-point with its ground state (16 atoms, 4 k-points, 961 empty bands, 150 eV screening cutoff): 15 s on 16 vCPUs (AMD EPYC).", "Our DFT code, DD-RSH-CAM single point (16 atoms, 25 k-points): 34 s on 16 vCPUs (AMD EPYC).", "Our DFT code, DD-RSH-CAM's screened stand-in single point with band energies (16 atoms, 25 k-points, bands at 4 k-points): 68 s on 16 vCPUs (AMD EPYC).", "Our DFT code, r²SCAN single point (16 atoms, 49 k-points): 5 s on 4 vCPUs (AMD EPYC).", "Our DFT code, HSE06 single point with band energies (16 atoms, 25 k-points, bands at 4 k-points): 52 s on 16 vCPUs (AMD EPYC).", "Our DFT code, r²SCAN single point with band energies (16 atoms, 108 k-points, bands at 4 k-points): 9 s on 4 vCPUs (AMD EPYC).", "Our DFT code, r²SCAN DFPT Γ-point phonons, permittivity and Born charges with their ground state (16 atoms, 49 k-points, further k-points of its own for the field's response): 27 s on 16 vCPUs (AMD EPYC).", "pydefect, finite-size charge corrections, 9 runs: 2 to 3 s each on 4 vCPUs, summing to 19 s.", "Its runs, timed or not, include those on the perfect crystal, and the semilocal search for the defect's structures."]}}